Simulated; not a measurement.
{"formula": "La2O2(O2)", "space_group": "C2/m", "property": "point defect", "of": {"defect": "C on O's site", "site": ["O", "4i", 0.4271, 0, 0.5728]}, "method": {"name": "HSE06 supercell at one k-point, with the atoms held where r²SCAN left them after a search in PBEsol, and corrected for its size", "program": "VASP 6.6.1, with our DFT code for the band gap and the permittivities, and pydefect 0.10.1 for the correction", "known_error": "Only two deep acceptors' levels were checked, which were 0.06 and 0.13 eV deeper than measured."}, "notes": ["VASP then ran HSE06 on six of the defect's structures and on the perfect cell, with the atoms held. Those are the states that were stable in r²SCAN or might become so, and the hybrid hasn't tested any other charge. The valence-band top is the perfect cell's highest level, moved by r²SCAN's step from its k-point to the true top, and the gap of 5.3 eV is HSE06's by our DFT code.", "Each charge's spin was chosen at a k-point that splits degenerate levels, and in PBEsol unless another came close there, so a higher one may be the true one. Only the nearest neighbours are listed, so longer bonds may be left out.", "The remaining notes are on the crystal's structure and ground state.", "The gap in r²SCAN is typically 20 to 30% too narrow, by our tests."], "caution": "Some of these results are doubtful; see the notes after them.", "structure": {"cell": {"a": 6.811, "b": 4.126, "c": 6.684, "beta": 97.84}, "sites": [["La", "4i", 0.2009, 0, 0.2312], ["O", "4i", 0.1533, 0, 0.8614], ["O", "4i", 0.4271, 0, 0.5728]], "relaxed_in": "r²SCAN", "starting_structure": "a calculated one from the Open Quantum Materials Database"}, "values": {"host_band_gap_eV": 5.28, "stable_charges": [2, 1, 0, -1, -2], "transition_levels": [{"charges": "+2/+1", "above_valence_band_eV": 1.58, "below_conduction_band_eV": 3.7}, {"charges": "+1/0", "above_valence_band_eV": 2.55, "below_conduction_band_eV": 2.72}, {"charges": "0/-1", "above_valence_band_eV": 3.64, "below_conduction_band_eV": 1.64}, {"charges": "-1/-2", "above_valence_band_eV": 4.29, "below_conduction_band_eV": 0.99}]}, "ground_state": {"method": "r²SCAN", "program": "our DFT code", "energy_above_hull_meV_per_atom": 0, "magnetic_order": "none"}, "notes_on_the_results": {"notes": ["Charges from +2 to −2 were calculated, in a supercell of 54 atoms whose images lie 9.8 Å apart. There, at one mean-value k-point, away from Γ, VASP relaxed 17 defect structures with PBEsol, and then, with r²SCAN, the best at each charge that the defect held. A relaxation stops, often at its first step in the second functional, once it is predicted to gain under 4 meV more in the first or 8 meV in the second, and that gain is counted. One that runs out of steps may have up to 50 meV left. The size correction (after Kumagai and Oba) uses a static permittivity of 14.8 to 16.6 by axis. Of two sites it is on the one that is lowest at a charge of −2, by 0.16 eV in PBEsol. Its other charges were started only there, and on another site its levels may differ.", "As the Fermi level rises through the gap, the defect's charge goes from +2 to +1, then 0, then −1, then −2. (+2/+1) lies 1.58 eV above the valence-band top and 3.70 eV below the conduction-band bottom. (+1/0) lies 2.55 eV above the valence-band top and 2.72 eV below the conduction-band bottom. (0/−1) lies 3.64 eV above the valence-band top and 1.64 eV below the conduction-band bottom. (−1/−2) lies 4.29 eV above the valence-band top and 0.99 eV below the conduction-band bottom.", "Counting from the valence-band top, the study from r²SCAN's energies, in the same gap, has (+2/+1) at 1.63 eV; (+1/0) at 2.47 eV; (0/−1) at 3.57 eV; (−1/−2) at 4.20 eV.", "At a charge of −2, it has 1 O at 1.46 Å, where O had 1 O at 1.48 Å, and lies 0.5 Å off the site. At a charge of −1, with one unpaired electron and 75% of the atoms' spin on one C and one O, it has 1 O at 1.42 Å, where O had 1 O at 1.48 Å. At a charge of 0, with two unpaired electrons and 54% of the atoms' spin on one C, it has 1 O at 1.32 Å, where O had 1 O at 1.48 Å. At a charge of +1, with one unpaired electron and 79% of the atoms' spin on one C and one O, it has 1 O at 1.23 Å, where O had 1 O at 1.48 Å. At a charge of +2, it has 1 O at 1.16 Å, where O had 1 O at 1.48 Å, and lies 0.4 Å off the site.", "At a charge of +2, HSE06 leaves a force of 1.1 eV/Å, net of any in the perfect cell, on an atom, so that state might gain up to some tenths of an eV by relaxing.", "Much of the conduction-band bottom lies on La, whose 4f levels r²SCAN misplaces, so the defect's levels are less sure than usual.", "In the study in r²SCAN, the last electron at a charge of −1 and −2 is bound hardly more deeply, if at all, than one that traps itself in the perfect crystal, which gains 2.68 eV with its self-interaction avoided. So it may belong or pass to the host, and those charges may not be stable. HSE06 often makes so wide a gap too narrow, by a few tenths of an eV or, in the widest, by over 2 eV, so levels may lie further from one edge or both than is given, and one just inside the true gap may be missed."]}, "run_times": {"this_property": ["Our DFT code, r²SCAN single point (6 atoms, 108 k-points): 2 s on 4 vCPUs (AMD EPYC 9R45).", "Our DFT code, HSE06 single point with band energies (6 atoms, 64 k-points, bands at 7 k-points): 46 s on 16 vCPUs (AMD EPYC).", "Our DFT code, r²SCAN single point with band energies (6 atoms, 243 k-points, bands at 4 k-points): 5 s on 4 vCPUs (AMD EPYC 9R45).", "Our DFT code, r²SCAN DFPT Γ-point phonons, permittivity and Born charges with their ground state (6 atoms, 108 k-points, further k-points of its own for the field's response): 23 s on 4 vCPUs (Intel Xeon 6975P-C).", "pydefect, finite-size charge corrections, 33 runs: 2 to 4 s each on 4 vCPUs, summing to 91 s.", "Its runs, timed or not, include those on the perfect crystal, and the semilocal search for the defect's structures."]}}